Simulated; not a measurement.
{"fragment": "SiH2N(CH3)2", "formula": "SiC2H8N", "covered_by": "Si*, 18 in the cell, or 15.6 a nm²", "face": "NiSi₂(111)", "about": "Part of a network of reactions for the thermal atomic layer deposition of NiSi2 on itself. The slab was cut from the crystal at rev-vdW-DF2's lattice (a = 5.437 Å), and is 10.9 Å thick, with its lowest 50% of atoms held and Si outermost. In rev-vdW-DF2 it had the lowest surface energy of 18 endings of 9 low-index faces that aren't polar, each in its smallest cell, at chemical potentials midway between those of the film's equilibria with its two neighbouring solids. In rev-vdW-DF2's tests of this slab with Cl, CO and an adatom, a finer k-mesh than the energies' moved an energy of adsorption by up to 0.02 eV (2.5%), a wider cell (where the site was the same) by 0.009 eV (1.1%), and more held layers by 0.01 eV (1.2%), where the percentages are of those energies' mean size.", "method": "Plane-wave PAW DFT in our DFT code. rev-vdW-DF2 made the structures and vibrations, from starts that learned potentials proposed, and r²SCAN+rVV10, optB88-vdW and RPBE are single points on those structures. optB88-vdW is close kin to rev-vdW-DF2, so their agreement shows little. RPBE has no dispersion, so it binds large fragments too weakly, to the slab and to each other. A star marks what is adsorbed. Energies are electronic, with no zero-point energy unless they say so. PET-MAD ran with D3 dispersion. The slab is Ni36Si72, with its lowest 54 atoms held, in a cell of 1.15 nm² by 32.5 Å, with a dipole correction. Its k-mesh is 2×2 shifted for structures and 3×3 shifted for energies, which are extrapolated from a Gaussian smearing of 0.2 eV. Each energy had a search for lower electronic states. rev-vdW-DF2's also tested for a magnet, and the other methods have spin only where it found one. In a bond or a structure the slab's atoms are marked (s) and the layer's (l), and z is from the slab's highest atom under the layer alone. Atoms count as bonded within 1.22 times the sum of their covalent radii plus 0.1 Å, and hollows of different stacking aren't told apart. Wavenumbers are with the slab held still, so by the reduced mass the stretch of a bond to one of its atoms is too low, by up to about half where that atom is much the lighter. The layer is held still too, so the stretch of a heavy atom's bond to one of its light atoms can be several times too low. The layer serves as the surface. Its atoms stay near their places in the lowest arrangement found in which all touch the slab, and none of the slab's moves by over about 1.8 Å. Each energy is taken against that layer alone. Whatever the equation names is added to the whole layer. Whether such a layer would form, or last at a process's temperature, isn't tested here.", "the_layer_alone_in_rev-vdW-DF2": {"copies_by_their_bonds": {"Si to 1 Ni and 3 Si": 9, "Si to 1 Si": 9}, "contacts_of_bonding_length_between_copies": {"Si–Si": 27}}, "known_errors": ["Against 9 binding energies of H, O and small molecules on Ru, Rh and Ir, derived from measurements, the mean absolute error was 0.33 eV (29% of the mean size) in rev-vdW-DF2, 0.49 (43%) in r²SCAN+rVV10, 0.33 (29%) in optB88-vdW and 0.29 (25%) in RPBE. In rev-vdW-DF2, all of them were too strong. RPBE's error is mostly that of NH₃ and two alkanes, which it binds too weakly or not at all. In rev-vdW-DF2, 7 differences between them of over 0.2 eV (0.61 on average) were 25% off, and 100% had the right sign. So rev-vdW-DF2 missed our pass mark (0.2 eV and 25%, with differences under 50% off and 85% right in sign). Trends between faces are barely tested. No measured case had a halogen, a precursor or a large ligand, or was on Mo or a compound.", "That check is of clean faces. Among spectators only two values were checked, water's binding among O on Ru and CO's barrier to burning among O on Rh (with 0.44 of a layer, against the measured 0.5), and the mean absolute error was 0.18 eV (20% of the mean size) in rev-vdW-DF2, 0.33 (37%) in r²SCAN+rVV10, 0.18 (21%) in optB88-vdW and 0.27 (30%) in RPBE. These are too few for a pass.", "A lower arrangement may exist. A fragment that is no step's reactant has seldom had such a start.", "Of 161 random states and tops on covered faces, a search twice as long from another seed found one lower by over 0.1 eV for 29 (18%), by 1.12 eV at most, and only a higher one for 25. It found one for 1 of the 2 that had none.", "In 14 random cases with no spin in the narrower cells, VASP's r²SCAN+rVV10 gave the saddles' heights over their two ends within 0.008 eV of this program's on average (1.0% of their mean size), and 0.04 eV at worst."], "search": "The learned potential PET-MAD relaxed 112 starts, and then 64 changes to the lowest. Another learned potential relaxed the lowest again, with more starts. DFT relaxed 5 of the proposed structures.", "reaction": "2 CH4(g) + NH3(g) + SiH4(g) → SiH2N(CH3)2* + 3.5 H2(g)", "its_energy_eV": {"covered": {"rev-vdW-DF2": 0.89, "r²SCAN+rVV10": 1.11, "optB88-vdW": 0.66, "RPBE": 2.35, "range": "1.69 eV, 135% of their mean size (0.45 eV without RPBE)", "signs": "agree"}, "clean": {"rev-vdW-DF2": 0.53, "r²SCAN+rVV10": 0.62, "optB88-vdW": 0.48, "RPBE": 2.04}}, "rise_from_the_clean_face_eV": {"rev-vdW-DF2": 0.36, "r²SCAN+rVV10": 0.49, "optB88-vdW": 0.17, "RPBE": 0.3, "range": "0.32 eV, 97% of their mean size (0.32 eV without RPBE)", "signs": "agree"}, "in_rev-vdW-DF2": {"bonded": "N to 1 Si; Si to 1 Si", "bonded_on_the_clean_face": "N to 1 Si; Si to 1 Si", "bonds_to_the_slab_Å": {"N5–Si(l)": [1.97], "Si10–Si(l)": [2.4]}, "own_bonds_Å": {"C1–N5": 1.49, "N5–C6": 1.49, "N5–Si10": 1.92, "Si10–H11": 1.5, "Si10–H12": 1.5}, "bader_charge_e": -0.32, "bader_charges_e": {"C1": 0.28, "N5": -1.48, "C6": 0.28, "Si10": 1.72}, "work_function_eV": {"the_layer_alone": 4.77, "with_it": 3.6}, "wavenumbers_cm-1": "37 73 104 219 227 255 275 293 311 325 333 464 529 663 743 873 888 997 1083 1100 1154 1206 1393 1419 1425 1434 1445 1450 2106 2129 2931 2935 3005 3007 3018 3023", "structure_Å": "C1 0.00 0.00 5.43; H2 0.98 0.48 5.31; H3 0.03 -0.99 4.95; H4 -0.23 -0.12 6.50; N5 -1.05 0.85 4.79; C6 -1.10 2.17 5.47; H7 -1.32 2.03 6.54; H8 -0.12 2.68 5.37; H9 -1.88 2.80 5.02; Si10 -2.75 -0.04 4.77; H11 -3.62 0.93 5.51; H12 -2.51 -1.21 5.67; Si(l) -0.77 1.01 2.85; Si(l) -2.78 -0.15 2.37"}, "doubts": ["Some of these results are doubtful; see the notes after them."], "notes_on_the_results": {"doubts": ["SiH2N(CH3)2* moves an atom of the slab or the layer by 1.18 Å, so it doesn't simply lie on the face as that was cut."]}, "run_times": ["a search for a fragment's layers with the learned potential PET-MAD (129 atoms): 3,088 s on 16 vCPUs (AMD EPYC).", "anneals by molecular dynamics, and relaxations with a learned potential, and not DFT (126 atoms): 99 s on one shared H100.", "relaxations with a learned potential, and not DFT, 2 runs (126 to 138 atoms): 1 to 25 s each on one shared H100.", "rev-vdW-DF2 relaxation of a slab in our DFT code, 7 runs (126 to 138 atoms): 89 to 899 s each on 16 vCPUs (AMD EPYC, Intel Xeon).", "rev-vdW-DF2 single point on a slab in our DFT code, with a search for lower electronic states, 5 runs (126 to 138 atoms): 61 to 1,138 s each on 16 vCPUs (AMD EPYC, Intel Xeon).", "a search for a fragment's poses with the learned potential PET-MAD (138 atoms): 884 s on 16 vCPUs (AMD EPYC).", "r²SCAN+rVV10 single point on a slab in our DFT code, with a search for lower electronic states, 2 runs (126 to 138 atoms): 209 to 257 s each on 16 vCPUs (AMD EPYC).", "optB88-vdW single point on a slab in our DFT code, with a search for lower electronic states, 2 runs (126 to 138 atoms): 103 to 178 s each on 16 vCPUs (Intel Xeon).", "RPBE single point on a slab in our DFT code, with a search for lower electronic states, 2 runs (126 to 138 atoms): 45 to 245 s each on 16 vCPUs (AMD EPYC, Intel Xeon).", "rev-vdW-DF2 force constants of an adsorbate by finite differences in our DFT code, 2 runs (138 atoms): 564 to 1,962 s each on 16 vCPUs (AMD EPYC, Intel Xeon)."]}